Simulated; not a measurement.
{"material": "R-3c Ni₃C(10-14) on Pnma Np(001)", "family": "joints between two conductors", "design": {"substrate": "Np", "film": "Ni3C", "fit": 1}, "method": "One abrupt interface between two stoichiometric slabs in vacuum, at 0 K, with the film strained to the substrate. Indices are on the axes of each space group's standard setting. Each crystal was relaxed beforehand in r²SCAN+rVV10 in VASP. The learned potential PET-MAD ranked its faces and endings, and with D3 chose the arrangement, and but for magnetic metals and some other magnets set the film's thinning and inner displacements and each slab's far face, which DFT holds as they are. r²SCAN+rVV10 in our DFT code (PAW, 480 eV, dipole correction) relaxed up to 6 Å on each side of the interface, and the same atoms of each slab alone, for up to three pairs of endings. The values are those of the pair with the highest work of separation less the cost of its two cuts, which is the potential's less what the bare slabs gain in DFT.", "check_against_measurements": {"summary": "The works were compared with published values for 30 pairs. The 6 pairs of solid elements, whose values rest on estimated surface energies, were 0.27 J/m² off (root mean square), but the 24 of a metal on a carbide, nitride or boride, mostly measured as liquid drops and then raised by 28% (the median by which the solid metals' calculated surface energies exceed their liquids' measured surface tensions), were 1.3 J/m² too high on average, and their differences hardly beat predicting none (1.15 against 1.26 J/m²). The work functions of 41 faces, nearly all of elements, were 0.31 eV off, and 0.11 eV too low on average. Works between other compounds, and the distance, are unchecked. About a fifth of the library was added after this comparison: most of its magnets, ordered alloys and semimetals, every crystal of over 24 atoms, and those with Pr, Nd or a noble gas.", "properties": {"work of separation": {"bar": "missed, with an error in a change of 1.18 J/m², against a bar of 0.45 and 1.44 for predicting no change", "least_change_taken_as_resolved": "1.45 J/m²"}, "contact potential": {"bar": "missed, with an error in a change of 0.41 eV, against a bar of 0.30 and 0.82 for predicting no change", "least_change_taken_as_resolved": "0.45 eV"}}}, "warnings": ["Np is taken to have no magnetic order, and so has no spin here, whether or not r²SCAN would give it a moment.", "Nothing tests how far the two crystals would react in time, or whether this interface could be grown. Other faces, endings or oxygen contents can give very different values."], "caution": "Some of these results are doubtful; see the notes after them.", "substrate": {"formula": "Np", "space_group": "Pnma", "lattice_lengths_A": [6.538, 4.62, 4.747], "face": "(001)", "cells_in_the_ending": 1, "outer_planes_before_relaxing": "Np, Np₂ at 0.5 Å, Np at 1.1 Å, Np at 2.4 Å", "bare_work_function_eV": 3.69}, "film": {"formula": "Ni3C", "space_group": "R-3c", "lattice_lengths_A": [4.548, 4.548, 12.779], "face": "(10-14)", "cells_in_the_ending": 1, "outer_planes_before_relaxing": "Ni₂, Ni₂C₂ at 0.8 Å, Ni₂ at 1.6 Å, Ni₂ at 2.5 Å", "on_the_relaxed_bare_face": "each element's outermost atom lies at a depth of 0.0 Å for Ni and 0.5 Å for C", "note": "The lattice lengths are the unstrained crystal's, and the bare levels the strained film's.", "bare_work_function_eV": 4.77}, "fit": "1 cell of Ni₃C(10-14) on 1 of Np(001), with [1-210] along [010], in 30.2 Å² and 60 atoms; the film is strained by +1.6% and −3.3% in the plane and +0.7% along its normal", "values": {"work_of_separation_J_per_m2": 4.37, "shortest_distance_across_A": 2.34, "contact_potential_eV": 1.08}, "standard_errors": {"work_of_separation_J_per_m2": 0.08, "contact_potential_eV": 0.34, "shortest_distance_across_A": 0.04}, "definitions": {"work_of_separation_J_per_m2": "The energy to part the interface into two relaxed slabs, with the film still strained.", "shortest_distance_across_A": "The shortest distance between an atom of the substrate and one of the film.", "contact_potential_eV": "The film's work function less the substrate's, on the bare faces that join.", "standard_errors": "Rough allowances for tied endings, a field in a slab, charge in r²SCAN's bands or a semimetal's gap on the k-mesh. They aren't statistical, and leave out the method's own error."}, "search": ["the learned potential PET-MAD, with D3's dispersion, relaxed 48 placings of 3 pairs of endings, and has a work of separation of 4.97 J/m² for this one", "Np ends, before relaxing and in one cell of its face, in Np, Np₂ at 0.5 Å, Np at 1.1 Å, Np at 2.4 Å", "Ni₃C ends, before relaxing and in one cell of its face, in Ni₂, Ni₂C₂ at 0.8 Å, Ni₂ at 1.6 Å, Ni₂ at 2.5 Å"], "other_endings": ["in the same DFT with Ni₃C ending in Ni₂, Ni₂ at 0.9 Å, Ni₂C₂ at 1.7 Å, Ni₂ at 2.5 Å, which ranks 0.05 J/m² behind: contact potential +0.65 eV and work of separation 4.53 J/m², with a bare work function of 4.34 eV for Ni₃C and Ni–Np nearest across (its joined cell's furthest atom, of Ni, moved 0.40 Å; less sure, for a slab that may have changed form)", "in the same DFT with Ni₃C ending in Ni₂C₂, Ni₂ at 0.8 Å, Ni₂ at 1.7 Å, Ni₂C₂ at 2.5 Å, which ranks 0.12 J/m² behind: contact potential +1.77 eV and work of separation 4.45 J/m², with a bare work function of 5.45 eV for Ni₃C and C–Np nearest across (its joined cell's furthest atom, of C, moved 0.96 Å; less sure, for the start of a reaction or of mixing)", "another pair of endings ties with the first, in this ranking or in the potential's alone, so its values could have come first"], "bonding": "shortest distance across 2.34 Å (C–Np, the film's atom first); contacts within 1.17 times their covalent radii and 0.7 Å of both atoms' shortest: C–Np 9.9 per nm² at 2.34–2.45 Å, Ni–Np 39.7 per nm² at 2.48–3.13 Å", "structure": {"cell_A": [[4.62, 0.0, 0.0], [0.0, 6.538, 0.0], [0.0, 0.0, 35.84]], "symbols": "Np Np Np Np Np Np Np Np Np Np Np Np Np Np Np Np Np Np Np Np Ni Ni Ni Ni C C Ni Ni Ni Ni Ni Ni C C Ni Ni Ni Ni Ni Ni C C Ni Ni Ni Ni Ni Ni C C Ni Ni Ni Ni Ni Ni C C Ni Ni", "substrate_atoms": 20, "positions_from_the_learned_potential_A": [[3.46, 5.35, 7.03], [1.14, 3.02, 7.03], [1.15, 6.27, 7.39], [3.46, 2.11, 7.52], [1.15, 4.31, 9.01], [3.46, 0.12, 9.07], [3.46, 3.37, 9.6], [1.15, 1.08, 9.61], [3.47, 5.36, 11.21], [1.16, 2.97, 11.29], [1.16, 6.24, 11.58], [3.47, 2.1, 11.8], [1.15, 4.33, 13.34], [3.46, 0.16, 13.35], [3.46, 3.42, 13.91], [1.15, 1.01, 14.01], [3.46, 5.42, 15.4], [1.16, 2.99, 15.52], [1.13, 6.2, 16.0], [3.47, 2.22, 16.06], [1.08, 0.6, 28.81], [2.53, 3.87, 28.81], [0.29, 4.83, 28.19], [3.32, 1.56, 28.19], [4.11, 3.2, 28.3], [4.12, 6.47, 28.31], [2.59, 5.82, 27.44], [1.02, 2.55, 27.44], [3.39, 3.52, 26.53], [0.22, 0.25, 26.53], [2.62, 1.24, 25.74], [0.98, 4.51, 25.74], [1.8, 6.15, 25.76], [1.81, 2.88, 25.76], [0.26, 2.2, 24.93], [3.35, 5.47, 24.93], [1.05, 6.49, 24.08], [2.56, 3.22, 24.08], [0.33, 4.19, 23.26], [3.27, 0.92, 23.26], [4.11, 2.55, 23.26], [4.11, 5.82, 23.26], [2.56, 5.16, 22.44], [1.04, 1.86, 22.47], [3.34, 2.92, 21.61], [0.26, 6.15, 21.58], [2.63, 0.58, 20.75], [0.96, 3.86, 20.77], [1.82, 5.48, 20.74], [1.79, 2.22, 20.81], [0.23, 1.55, 20.01], [3.37, 4.86, 19.95], [0.98, 5.81, 19.09], [2.67, 2.59, 19.21], [0.34, 3.58, 18.34], [3.38, 0.19, 18.23], [4.13, 1.89, 18.27], [4.36, 5.19, 17.68], [2.59, 4.43, 17.69], [1.24, 1.35, 17.77]], "relaxed_positions_A": [[3.46, 5.35, 7.03], [1.14, 3.02, 7.03], [1.15, 6.27, 7.39], [3.46, 2.11, 7.52], [1.15, 4.31, 9.01], [3.46, 0.12, 9.07], [3.46, 3.37, 9.6], [1.15, 1.08, 9.61], [3.47, 5.36, 11.21], [1.16, 2.97, 11.29], [1.16, 6.24, 11.58], [3.46, 2.12, 12.1], [1.16, 4.37, 13.34], [3.46, 0.22, 13.68], [3.46, 3.51, 14.16], [1.16, 1.11, 14.44], [3.5, 5.41, 15.73], [1.17, 2.97, 16.05], [1.13, 6.19, 16.4], [3.45, 2.18, 16.58], [1.0, 0.57, 29.27], [2.44, 3.84, 29.27], [0.2, 4.8, 28.65], [3.23, 1.53, 28.65], [4.02, 3.17, 28.76], [4.04, 6.43, 28.76], [2.51, 5.79, 27.9], [0.94, 2.52, 27.9], [3.31, 3.49, 26.99], [0.13, 0.22, 26.99], [2.54, 1.21, 26.19], [0.89, 4.48, 26.19], [1.71, 6.12, 26.22], [1.73, 2.85, 26.21], [0.17, 2.17, 25.39], [3.26, 5.44, 25.39], [0.96, 6.46, 24.53], [2.47, 3.19, 24.53], [0.25, 4.16, 23.72], [3.19, 0.89, 23.72], [4.03, 2.52, 23.72], [4.03, 5.79, 23.72], [2.46, 5.14, 22.91], [0.96, 1.83, 22.93], [3.26, 2.9, 22.06], [0.17, 6.1, 22.03], [2.54, 0.56, 21.21], [0.87, 3.82, 21.23], [1.74, 5.45, 21.18], [1.71, 2.19, 21.26], [0.15, 1.49, 20.51], [3.29, 4.85, 20.41], [0.92, 5.76, 19.49], [2.59, 2.58, 19.65], [0.25, 3.54, 18.83], [3.33, 0.13, 18.62], [4.07, 1.84, 18.81], [4.29, 5.11, 18.03], [2.51, 4.42, 18.1], [1.16, 1.32, 18.24]], "largest_force_eV_per_A": 0.056}, "notes_on_the_results": {"warnings": ["In the joined cell, through much of the slab of Np, some distances between neighbours have changed by about 0.3 Å beyond any strain, so it may no longer have the structure that is named.", "Np relaxed to a volume 7% under that of the measured structure from which it started."]}, "run_times": ["structure search with the learned potential PET-MAD and D3 (60 atoms): 192 s on 16 vCPUs (AMD EPYC).", "r²SCAN+rVV10 relaxation of a slab in our DFT code, 6 runs (20 to 60 atoms): 775 to 3,955 s each on 16 vCPUs (AMD EPYC, Intel Xeon).", "r²SCAN+rVV10 single point of a slab in our DFT code, 4 runs (20 to 60 atoms): 125 to 1,332 s each on 16 vCPUs (AMD EPYC).", "r²SCAN+rVV10 relaxation of a slab in our DFT code, 3 runs (40 atoms): 38 to 47 s each on 16 vCPUs (AMD EPYC).", "r²SCAN+rVV10 single point of a slab in our DFT code, 3 runs (40 atoms): 43 to 47 s each on 16 vCPUs (AMD EPYC)."]}